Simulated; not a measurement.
{"formula": "ThTe3", "space_group": "Cmcm", "property": "band gap", "method": {"name": "HSE06, without phonons or spin–orbit coupling, but for the values that name the coupling", "program": "dft", "known_error": "In our tests on 27 semiconductors to which it gave under 1 eV, HSE06 missed the measured gap by 0.2 eV on average."}, "notes": ["HSE06's band edges were sought on its k-mesh, at points where the ground state's bands lie at or near their edges, and where its own levels pointed to a narrower gap. So a place that symmetry doesn't fix is usually taken from those bands, and is only rough.", "The change that spin–orbit coupling makes to the gap is from HSE06 made self-consistent with it.", "In our tests on 16 gaps under 4 eV, HSE06 with the coupling was 0.2 eV narrower than measured on average, and it can be 1 eV narrower in an ionic crystal.", "Coordinates of k are in the reciprocal axes of the conventional cell."], "caution": "The crystal's structure or ground state is in some doubt; see the notes after the results.", "structure": {"cell": {"a": 6.223, "b": 21.255, "c": 4.411}, "sites": [["Th", "4c", 0, 0.1723, 0.25], ["Te", "4c", 0, 0.7187, 0.25], ["Te", "8g", 0.2221, 0.9152, 0.25]], "relaxed_in": "r²SCAN+rVV10", "starting_structure": "a calculated one from the Alexandria database"}, "values": {"band_gap_eV": 0.76, "gap_type": "indirect", "valence_top_at": "Γ", "conduction_bottom_at": "near k = (0.49, 0, 0)", "least_direct_gap_eV": 1.2, "least_direct_gap_at": "near k = (0.49, 0, 0)", "band_gap_with_spin_orbit_eV": 0.7, "least_direct_gap_with_spin_orbit_eV": 1.0}, "ground_state": {"method": "r²SCAN+rVV10", "program": "dft", "energy_above_hull_meV_per_atom": 9, "band_gap_eV": 0.37, "band_gap_with_spin_orbit_eV": 0.33, "magnetic_order": "none"}, "notes_on_the_results": {"notes": ["The remaining notes are on the crystal's structure and ground state.", "The crystal lies 9 meV per atom above another structure of this formula, one from the Materials Project in space group P2_1/m."]}, "run_times": {"this_property": ["HSE06 single point with band energies, 2 runs (8 atoms): 11 s (12 k-points, bands at 1 k-point) and 33 s (60 k-points, bands at 2 k-points) on 16 vCPUs (Intel Xeon).", "HSE06+SOC single point with band energies (8 atoms, 12 k-points, bands at 1 k-point): 62 s on 16 vCPUs (Intel Xeon).", "Together these used 28 vCPU-minutes."]}}